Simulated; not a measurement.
{"title": "On bare bixbyite Y₂O₃(111), CCl₄ hands one Cl to one Y atom, while the rest of it bonds to an O atom", "sort": "barrier of a ligand's transfer to an oxide", "process": "A model of a step in thermal atomic layer etching. Materials and reagents are varied systematically, so this pair needn't be a known or workable etch.", "equation": "O* + CCl₄ → O–CCl₃* + Cl*", "notation": "A star marks what is bound to the surface. Each gas is the one written molecule, though some would condense or form dimers, as those of Al and Ga do strongly.", "surface": "bare bixbyite Y₂O₃(111). The reacting atom is one of the top Y atoms, chosen for its low coordination. It starts with 5 O as neighbours. Only paths that hand the ligand to that atom were searched.", "series": [{"series": "On oxides, CCl₄ hands one Cl to a metal atom, while the rest of it bonds to an O atom", "what_changes": "the surface", "here": "bare bixbyite Y₂O₃(111)"}, {"series": "On the (111) face of a bixbyite oxide, CCl₄ hands one Cl to a metal atom, while the rest of it bonds to an O atom", "what_changes": "the compound", "here": "Y₂O₃"}, {"series": "On bare bixbyite Y₂O₃(111), a reagent hands one Cl to one Y atom, while the rest of it bonds to an O atom", "what_changes": "the reagent", "here": "CCl₄"}, {"series": "On bare bixbyite Y₂O₃(111), a compound of C hands one Cl to one Y atom, while the rest of it bonds to an O atom", "what_changes": "the ligands that stay", "here": "CCl₄"}], "method": {"slab": "The slab was cut from the bulk crystal, with 3 trilayers, of which the lowest is held. Its back is bare and relaxed. For this record DFT relaxed all but the 40 held atoms of the slab's 120 (Y₄₈O₇₂), in a periodic cell of 14.97 by 14.97 Å at 120° (1.94 nm²) that is 25 Å high.", "dft": "Plane-wave PAW DFT, with a cutoff of 540 eV (around which the plane waves fade out), the Γ point alone, Gaussian smearing of 0.02 eV and a dipole correction. Each gas is one molecule in a box, at the same cutoff. Structures were converged on r²SCAN+rVV10's own forces, to 0.03 eV/Å unless a doubt says otherwise, by our optimiser, in which a learned potential only chooses the next point. Each energy is then a single point with a search for lower electronic states, magnetic ones included. The values in HSE06-D3(BJ), rev-vdW-DF2 and RPBE are such single points on r²SCAN+rVV10's structures, and not those methods' own minima or saddles. RPBE has no dispersion term, so can put a state that dispersion binds, as it does a large adsorbed molecule, far too high.", "search": "Paths were searched with the potential PET-MAD (PET-MAD-S 1.6, learned from r²SCAN without spin), with D3(BJ) added. From 32 choices of reacting atoms it relaxed 282 poses with the bonds half made, tried to climb from 5 of them to saddles, and drove the bonds from 78 other starts, and found 4 paths, repeats included. The choices were of these sorts: C goes to a bridging O of the same Y atom; C goes to a bridging O that isn't bonded to that Y atom. 3 of the lowest paths were then tried in the DFT run that was kept. The record gives one that runs downhill from the gas if there is one, and otherwise the lowest, preferring those without side reactions. Each saddle has a negative curvature in DFT, and was followed down on both sides. A lower path, or another reaction altogether, may exist. Any barrier between the gas and the path's start wasn't searched for in DFT.", "zero_point_terms": "They are harmonic, from the vibrations of 13 atoms at and around the reacting bonds, with all the others held.", "warnings": "The optimiser's points go through the program's interface for dynamics, which can warn of a trajectory's energy whenever the search jumps to an unrelated structure. A real change of electronic state at a given structure shows against its single point, and is then listed as a doubt."}, "known_errors": ["This sort of step hasn't been checked against measurements on surfaces.", "A search with twice the effort and another seed led DFT to a highest saddle or a product over 0.1 eV lower in 8 of 28 repeated cases (by up to 1.19 eV), and to another sort of outcome in 3. On bare oxides alone, it found a lower one in 4 of 7. A finer k-mesh changed 14 cases' energies by 0.003 eV on average (0.4% of their mean size), and by at most 0.01.", "Molecules and crystals passed our check of the changes between like cases, against measured or tabulated enthalpies, which include the vibrations that these energies lack. r²SCAN+rVV10's mean errors, with their shares of the enthalpies' mean size, were 0.17 eV (5%) for 19 sublimations of halides, 0.10 eV (9%) for 13 gaseous dimers and adducts, 0.31 eV (33%) for 9 gas reactions that each exchange two to four F for Cl (half of it from InF₃ alone) and 0.33 eV (35%) for 4 reactions that form gaseous acetylacetonates. In the first two groups its values mostly lie above the enthalpies. On r²SCAN+rVV10's structures the four shares were 4, 8, 50 and 52% in HSE06-D3(BJ); 11, 10, 39 and 46% in rev-vdW-DF2; 43, 42, 41 and 53% in RPBE; 4, 5, 35 and 24% in ωB97M-V.", "Energies are electronic ones, extrapolated to no smearing, with no zero-point, thermal or entropy terms and no spin–orbit coupling. They hold for this slab and coverage, and the slab's size wasn't varied for this case.", "Products in which the halogen has also taken the site of one of the surface's O weren't sought, so the series leave out the few that turned up. "], "doubts": ["Some of these results are doubtful; see the notes after them."], "reacting_bonds": {"site_and_mechanism": "C goes to a bridging O of the same Y atom", "bonds_to_form": ["Cl123–Y106", "C121–O115"], "bonds_to_break": ["C121–Cl123"], "bonds_free_to_break_or_stay": ["O115–Y106"]}, "outcome": "Two saddles were found on the path. The path goes by way of an ion pair: in intermediate 1, CCl₃ is held as a cation, with a Bader charge of +0.5.", "values": [{"quantity": "barrier", "definition": "The energy of saddle 1 less that of the adsorbed complex. It's the path's largest rise from a minimum to a later saddle. The path itself starts 0.11 eV above the latter, and no barrier between those two was calculated.", "eV": {"r²SCAN+rVV10": 0.53, "HSE06-D3(BJ)": 0.76, "rev-vdW-DF2": 0.46, "RPBE": 0.35}, "agreement": "The slab's 3 methods with dispersion span 0.30 eV, or 57% of r²SCAN+rVV10's value.", "zero_point_term_to_add_eV": {"r²SCAN+rVV10": -0.02}}, {"quantity": "saddle's energy from the gas", "definition": "The energy of saddle 1 less that of the reactants apart. It's negative where the saddle lies below the gas's level.", "eV": {"r²SCAN+rVV10": -0.48, "HSE06-D3(BJ)": -0.27, "rev-vdW-DF2": -0.4, "RPBE": 0.41}, "agreement": "The slab's 3 methods with dispersion agree on the sign, and span 0.21 eV, or 44% of r²SCAN+rVV10's value. RPBE, without dispersion, has the opposite sign to r²SCAN+rVV10.", "zero_point_term_to_add_eV": {"r²SCAN+rVV10": 0.0}}, {"quantity": "reverse barrier", "definition": "The energy of saddle 1 less that of the path's end. It's the largest such rise on the way back from the path's end.", "eV": {"r²SCAN+rVV10": 3.82, "HSE06-D3(BJ)": 4.12, "rev-vdW-DF2": 3.44, "RPBE": 3.19}, "agreement": "The slab's 3 methods with dispersion span 0.68 eV, or 18% of r²SCAN+rVV10's value.", "zero_point_term_to_add_eV": {"r²SCAN+rVV10": -0.04}}, {"quantity": "largest rise", "definition": "Each method's own largest rise from one state to a later one, between the reactants and the products, among the states that it calculated. In r²SCAN+rVV10 it's from the adsorbed complex to saddle 1.", "eV": {"r²SCAN+rVV10": 0.53, "HSE06-D3(BJ)": 0.76, "rev-vdW-DF2": 0.46, "RPBE": 0.41}, "agreement": "The slab's 3 methods with dispersion span 0.30 eV, or 57% of r²SCAN+rVV10's value.", "zero_point_term_to_add_eV": {"r²SCAN+rVV10": -0.02}}, {"quantity": "adsorption energy", "definition": "The energy of the adsorbed complex less that of the reactants apart. It's negative where the gas binds, before it reacts. Only places near the reacting sites were searched.", "eV": {"r²SCAN+rVV10": -1.01, "HSE06-D3(BJ)": -1.03, "rev-vdW-DF2": -0.86, "RPBE": 0.06}, "agreement": "The slab's 3 methods with dispersion agree on the sign, and span 0.17 eV, or 17% of r²SCAN+rVV10's value. RPBE, without dispersion, has the opposite sign to r²SCAN+rVV10.", "zero_point_term_to_add_eV": {"r²SCAN+rVV10": 0.02}}, {"quantity": "reaction energy", "definition": "The energy of the path's end less that of the reactants apart. It's negative where the step releases energy. The product is the minimum in which this path ends, and may not be the lowest.", "eV": {"r²SCAN+rVV10": -4.3, "HSE06-D3(BJ)": -4.39, "rev-vdW-DF2": -3.84, "RPBE": -2.78}, "agreement": "The slab's 3 methods with dispersion agree on the sign, and span 0.55 eV, or 13% of r²SCAN+rVV10's value. RPBE, without dispersion, has the same sign as r²SCAN+rVV10.", "zero_point_term_to_add_eV": {"r²SCAN+rVV10": 0.04}}], "rate_constants": {"about": "log₁₀ of rates in s⁻¹ over one saddle at one site, by harmonic transition-state theory. Each takes its method's energies, and r²SCAN+rVV10's quantum vibrations of the atoms that the zero-point terms cover, with those under 50 cm⁻¹ raised to that. The spread is that of the methods with dispersion. It isn't the whole error, since tunnelling, other paths, anharmonic motion and the other atoms' entropy are left out. None is given where a barrier is too low for the theory, or from a molecule that the method binds by under 3kT. They haven't been checked against measurements, and aren't rates of growth or etching.", "tables": [{"of": "From the gas over saddle 1. It's for a free site and an ideal gas at 1 Torr, and holds while adsorbed molecules mostly desorb again. None is given where they would mostly fill the site.", "rates": [{"celsius": 250, "log10_per_second": {"r²SCAN+rVV10": null, "HSE06-D3(BJ)": 4.2, "rev-vdW-DF2": null, "RPBE": -2.3}}, {"celsius": 350, "log10_per_second": {"r²SCAN+rVV10": null, "HSE06-D3(BJ)": 3.9, "rev-vdW-DF2": null, "RPBE": -1.5}}]}, {"of": "From the adsorbed complex over saddle 1. The molecule can desorb instead, so this doesn't rank gases by how readily they react.", "rates": [{"celsius": 150, "log10_per_second": {"r²SCAN+rVV10": 7.1, "HSE06-D3(BJ)": 4.4, "rev-vdW-DF2": 7.9, "RPBE": null}, "spread_in_decades": 3.5}, {"celsius": 250, "log10_per_second": {"r²SCAN+rVV10": 8.3, "HSE06-D3(BJ)": 6.1, "rev-vdW-DF2": 9.0, "RPBE": null}, "spread_in_decades": 2.9}, {"celsius": 350, "log10_per_second": {"r²SCAN+rVV10": 9.1, "HSE06-D3(BJ)": 7.3, "rev-vdW-DF2": 9.7, "RPBE": null}, "spread_in_decades": 2.4}]}, {"of": "Backwards from the path's end over saddle 1.", "rates": [{"celsius": 150, "log10_per_second": {"r²SCAN+rVV10": -32.0, "HSE06-D3(BJ)": -35.6, "rev-vdW-DF2": -27.4, "RPBE": -24.5}, "spread_in_decades": 8.2}, {"celsius": 250, "log10_per_second": {"r²SCAN+rVV10": -23.4, "HSE06-D3(BJ)": -26.2, "rev-vdW-DF2": -19.7, "RPBE": -17.2}, "spread_in_decades": 6.5}, {"celsius": 350, "log10_per_second": {"r²SCAN+rVV10": -17.5, "HSE06-D3(BJ)": -19.9, "rev-vdW-DF2": -14.4, "RPBE": -12.3}, "spread_in_decades": 5.5}]}]}, "notes": ["The ligand lands beside the reacting atom, on Y103, Y99 and Y97, and not Y106.", "Where two minima follow each other on the path, the saddle between them wasn't located. They can differ in conformation or in bonding.", "A separate search over sites and conformers found no product of this equation alone that lies more than 0.05 eV below this path's."], "states": {"about": "All of these are r²SCAN+rVV10's, unless a key names another method. An atom's number is its place in the cell, and a bonded neighbour is any atom within about 1.3 times the sum of the covalent radii, which at a saddle can be a mere contact. Energies count from the surface before the step, with any arriving gas far away. An imaginary wavenumber is from DFT's curvature along a direction that the optimiser's model gave, so its size is a lower limit. A slab's gap and edges are those of the whole thin slab at its k-points, surface states and underside included, so they aren't the material's own. Where a molecule has no bound empty level, its LUMO is a state of its box. The dipole is the whole cell's, and is positive where its positive end is on top.", "in_order": [{"state": "the surface before the step", "is": "a minimum", "lengths_Å": {"O115–Y106": 2.18}, "bonded_neighbours_Å": {"Y106": "O115 2.18, O80 2.20, O111 2.24, O109 2.24, O88 2.40", "O115": "Y106 2.18, Y103 2.23, Y98 2.23"}, "bader_charges_e": {"Y106": 2.19, "O115": -1.46}, "gap_eV": {"r²SCAN+rVV10": 3.51, "HSE06-D3(BJ)": 4.38}, "band_edges_from_the_vacuum_eV": {"r²SCAN+rVV10": {"highest_filled": -5.7, "lowest_empty": -2.19}, "HSE06-D3(BJ)": {"highest_filled": -6.37, "lowest_empty": -1.99}}, "dipole_e_Å": 0.0}, {"state": "the arriving gas", "is": "a molecule of CCl₄", "lengths_Å": {"C121–Cl123": 1.77}, "bonded_neighbours_Å": {"C121": "Cl125 1.77, Cl124 1.77, Cl123 1.77, Cl122 1.77", "Cl123": "C121 1.77"}, "bader_charges_e": {"C121": 0.54, "Cl123": -0.13}, "homo_lumo_gap_eV": {"r²SCAN+rVV10": 5.31, "HSE06-D3(BJ)": 6.55}}, {"state": "the adsorbed complex", "is": "a minimum off the path, the lowest that was found with the gas whole, which may lie at another site", "energy_eV": -1.01, "lengths_Å": {"C121–Cl123": 1.79, "Cl122–Y108": 3.01, "Cl125–Y96": 3.05}, "bonded_neighbours_Å": {"Y96": "O70 2.20, O113 2.21, O84 2.22, O92 2.22, O90 2.29, Cl125 3.05", "Y108": "O82 2.18, O120 2.19, O117 2.25, O84 2.25, O87 2.30, Cl122 3.01", "C121": "Cl124 1.75, Cl123 1.79, Cl122 1.80, Cl125 1.80", "Cl122": "C121 1.80, Y108 3.01", "Cl123": "C121 1.79, Y101 3.06", "Cl125": "C121 1.80, Y96 3.05"}, "bader_charges_e": {"Y96": 2.17, "Y108": 2.18, "C121": 0.49, "Cl122": -0.16, "Cl123": -0.16, "Cl125": -0.16, "sum over the atoms from the gas": -0.1}, "gap_eV": {"r²SCAN+rVV10": 2.27, "HSE06-D3(BJ)": 3.47}, "dipole_e_Å": 0.22, "other_bonds_since_the_reactants": "Y96–Cl125, Y101–Cl123 and Y108–Cl122 formed"}, {"state": "the path's start", "is": "a minimum", "energy_eV": -0.9, "lengths_Å": {"Cl123–Y106": 5.21, "C121–O115": 4.71, "C121–Cl123": 1.84, "O115–Y106": 2.17}, "other_bonds_since_the_reactants": "Y97–Cl123, Y99–Cl123 and Y103–Cl125 formed"}, {"state": "saddle 1", "is": "a saddle", "energy_eV": -0.48, "lengths_Å": {"Cl123–Y106": 4.51, "C121–O115": 4.12, "C121–Cl123": 2.4, "O115–Y106": 2.19}, "angles_deg": {"C121–Cl123–Y106": 88, "O115–Y106–Cl123": 66, "Cl123–C121–O115": 74, "Y106–O115–C121": 102}, "imaginary_wavenumber_per_cm": 129, "bonded_neighbours_Å": {"Y106": "O115 2.19, O80 2.20, O109 2.23, O111 2.24, O88 2.38", "O115": "Y106 2.19, Y103 2.23, Y98 2.24", "C121": "Cl125 1.66, Cl122 1.70, Cl124 1.70", "Cl123": "Y99 3.03, Y103 3.09, Y97 3.17"}, "bader_charges_e": {"Y106": 2.19, "O115": -1.45, "C121": 0.47, "Cl123": -0.59, "sum over the atoms from the gas": -0.17}, "gap_eV": {"r²SCAN+rVV10": 0.56, "HSE06-D3(BJ)": 1.3}, "dipole_e_Å": 0.57, "other_bonds_since_the_reactants": "Y97–Cl123, Y99–Cl123 and Y103–Cl123 formed"}, {"state": "intermediate 1", "is": "a minimum", "energy_eV": -0.93, "lengths_Å": {"Cl123–Y106": 4.52, "C121–O115": 5.8, "C121–Cl123": 3.6, "O115–Y106": 2.18}, "other_bonds_since_the_reactants": "Y97–Cl123, Y99–Cl123 and Y103–Cl123 formed"}, {"state": "intermediate 2", "is": "a minimum", "energy_eV": -0.91, "lengths_Å": {"Cl123–Y106": 4.44, "C121–O115": 3.28, "C121–Cl123": 4.23, "O115–Y106": 2.21}, "other_bonds_since_the_reactants": "Y97–Cl123, Y99–Cl123 and Y103–Cl123 formed"}, {"state": "saddle 2", "is": "a saddle", "energy_eV": -0.91, "lengths_Å": {"Cl123–Y106": 4.43, "C121–O115": 2.94, "C121–Cl123": 4.21, "O115–Y106": 2.22}, "angles_deg": {"C121–Cl123–Y106": 64, "O115–Y106–Cl123": 65, "Cl123–C121–O115": 66, "Y106–O115–C121": 126}, "imaginary_wavenumber_per_cm": 29, "bonded_neighbours_Å": {"Y106": "O80 2.20, O109 2.22, O115 2.22, O111 2.24, O88 2.36", "O115": "Y106 2.22, Y103 2.25, Y98 2.27", "C121": "Cl125 1.64, Cl122 1.67, Cl124 1.68", "Cl123": "Y103 2.91, Y99 2.91, Y97 3.05"}, "bader_charges_e": {"Y106": 2.19, "O115": -1.45, "C121": 0.45, "Cl123": -0.82, "sum over the atoms from the gas": -0.29}, "gap_eV": {"r²SCAN+rVV10": 0.66, "HSE06-D3(BJ)": 1.41}, "dipole_e_Å": 0.49, "other_bonds_since_the_reactants": "Y97–Cl123, Y99–Cl123, Y103–Cl123 and Y103–Cl125 formed"}, {"state": "the path's end", "is": "a minimum", "energy_eV": -4.3, "lengths_Å": {"Cl123–Y106": 4.62, "C121–O115": 1.29, "C121–Cl123": 4.23, "O115–Y106": 2.5}, "bonded_neighbours_Å": {"Y106": "O109 2.13, O80 2.19, O111 2.21, O88 2.28, O115 2.50, Cl124 2.93", "O115": "C121 1.29, Y106 2.50, Y98 2.54, Y103 2.66", "C121": "O115 1.29, Cl122 1.79, Cl125 1.82, Cl124 1.89", "Cl123": "Y103 2.88, Y99 2.89, Y97 2.92"}, "bader_charges_e": {"Y106": 2.19, "O115": -1.34, "C121": 1.18, "Cl123": -0.81, "sum over the atoms from the gas": -0.33}, "gap_eV": {"r²SCAN+rVV10": 3.28, "HSE06-D3(BJ)": 4.39}, "dipole_e_Å": -0.35, "other_bonds_since_the_reactants": "Y97–Cl123, Y99–Cl123, Y103–Cl123, Y103–Cl125 and Y106–Cl124 formed"}]}, "structures": {"about": "Positions in Å of the reacting groups and the atoms that hold them, with the vacuum along +z. The minima and saddles are r²SCAN+rVV10's. The slab is periodic in its plane, so two bonded atoms may be printed a cell apart.", "the path's start": "O80 9.28 3.36 11.06; O88 9.47 0.75 12.39; Y97 9.67 -3.41 12.81; Y98 13.34 3.11 12.99; Y99 7.39 0.07 13.02; Y103 11.55 0.20 13.14; Y106 9.36 3.00 13.22; O109 7.29 2.22 13.58; O111 9.39 5.20 13.59; O115 11.38 2.34 13.71; C121 9.73 -1.02 16.56; Cl122 9.25 0.63 16.91; Cl123 8.55 -1.70 15.33; Cl124 9.71 -2.02 18.00; Cl125 11.34 -1.07 15.76", "saddle 1": "O80 9.28 3.38 11.04; O88 9.49 0.79 12.32; Y97 9.68 -3.39 12.83; Y98 13.33 3.09 13.00; Y99 7.45 0.04 13.05; Y103 11.50 0.17 13.16; Y106 9.37 3.00 13.20; O109 7.31 2.22 13.60; O111 9.39 5.21 13.59; O115 11.37 2.31 13.76; C121 10.54 -0.19 16.93; Cl122 9.78 1.33 16.96; Cl123 9.42 -1.13 15.03; Cl124 10.04 -1.31 18.11; Cl125 12.12 -0.27 16.40", "saddle 2": "O80 9.28 3.39 11.05; O88 9.51 0.82 12.30; Y97 9.67 -3.34 12.87; Y98 13.32 3.09 12.97; Y99 7.50 0.00 13.09; Y103 11.45 0.15 13.18; Y106 9.36 2.99 13.21; O109 7.33 2.21 13.59; O111 9.39 5.20 13.60; O115 11.38 2.30 13.83; C121 12.20 1.66 16.58; Cl122 13.04 3.10 16.51; Cl123 9.48 -1.10 14.92; Cl124 10.57 1.72 16.98; Cl125 12.88 0.24 16.13", "the path's end": "O80 9.26 3.40 11.07; O88 9.59 0.91 12.45; Y97 9.66 -3.37 12.88; Y98 13.46 3.13 12.94; Y99 7.50 -0.04 13.12; Y103 11.49 -0.04 13.34; Y106 9.19 3.02 13.23; O109 7.24 2.20 13.51; O111 9.37 5.20 13.58; O115 11.39 2.46 14.25; C121 11.33 2.44 15.54; Cl122 12.12 3.81 16.38; Cl123 9.41 -1.28 14.91; Cl124 9.52 2.46 16.09; Cl125 12.02 0.90 16.22"}, "notes_on_the_results": {"doubts": ["The highest saddle lies 0.7 eV above the top of the potential's best path. Either the potential is that far off here, or DFT has lost a lower route."]}, "run_times": ["search for a molecule's low forms with the learned potential OrbMol-v2 (5 atoms): 11 s on 8 vCPUs (Intel Xeon).", "search for the step's paths with the learned potential PET-MAD and D3(BJ), 2 runs (125 atoms): 16,738 to 18,933 s each on 16 vCPUs (AMD EPYC, Intel Xeon).", "r²SCAN+rVV10 relaxation, with the learned potential PET-MAD choosing the steps, 10 runs (120 to 125 atoms): 61 to 588 s each on 16 vCPUs (AMD EPYC, Intel Xeon).", "r²SCAN+rVV10 single point, with a search for lower electronic states, 16 runs (120 to 125 atoms): 111 to 511 s each on 16 vCPUs (AMD EPYC, AMD EPYC 9755, Intel Xeon, Intel Xeon 6975P-C).", "r²SCAN+rVV10 relaxation of a molecule in the DFT code, with the learned potential PET-MAD choosing the steps (5 atoms): 22 s on 8 vCPUs (AMD EPYC).", "r²SCAN+rVV10 single point of a molecule in the DFT code, with a search for lower electronic states (5 atoms): 18 s on 8 vCPUs (AMD EPYC).", "r²SCAN+rVV10 search for saddles and their ends in the DFT code, with the learned potential PET-MAD choosing the steps, 2 runs (125 atoms): 3,104 to 13,524 s each on 16 vCPUs (Intel Xeon).", "search for the lowest product with the learned potential PET-MAD and D3(BJ) (125 atoms): 650 s on 16 vCPUs (AMD EPYC).", "rev-vdW-DF2 single point of a molecule in the DFT code, with a search for lower electronic states (5 atoms): 24 s on 8 vCPUs (AMD EPYC).", "RPBE single point of a molecule in the DFT code, with a search for lower electronic states (5 atoms): 11 s on 8 vCPUs (AMD EPYC).", "HSE06-D3(BJ) single point of a molecule in the DFT code, with a search for lower electronic states (5 atoms): 26 s on 8 vCPUs (AMD EPYC).", "ωB97M-V single point of a molecule in the DFT code, with a search for lower electronic states (5 atoms): 57 s on 8 vCPUs (AMD EPYC).", "rev-vdW-DF2 single point, with a search for lower electronic states, 3 runs (120 to 125 atoms): 100 to 234 s each on 16 vCPUs (Intel Xeon).", "RPBE single point, with a search for lower electronic states, 3 runs (120 to 125 atoms): 56 to 92 s each on 16 vCPUs (AMD EPYC, AMD EPYC 9755, Intel Xeon).", "HSE06-D3(BJ) single point, with a search for lower electronic states, 3 runs (120 to 125 atoms): 19 to 21 s each on one H100.", "ωB97M-V single point, with a search for lower electronic states, 3 runs (120 to 125 atoms): 40 to 50 s each on one H100.", "r²SCAN+rVV10 force constants by finite differences in the DFT code, 7 runs (120 to 125 atoms): 931 to 1,866 s each on 16 vCPUs (AMD EPYC, Intel Xeon, Intel Xeon 6975P-C).", "r²SCAN+rVV10 force constants by finite differences in the DFT code (5 atoms): 120 s on 8 vCPUs (AMD EPYC).", "rev-vdW-DF2 single points on 4 structures in the DFT code, with a search for lower electronic states (125 atoms): 593 s on 16 vCPUs (Intel Xeon).", "RPBE single points on 4 structures in the DFT code, with a search for lower electronic states (125 atoms): 371 s on 16 vCPUs (AMD EPYC).", "HSE06-D3(BJ) single points on 4 structures in the DFT code, with a search for lower electronic states (125 atoms): 88 s on one H100."]}